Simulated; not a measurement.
{"formula": "BaAu", "space_group": "Pnma", "property": "pair of antisites", "of": {"defect": "Au and Ba on each other's sites", "charge": 0}, "method": {"name": "r²SCAN supercell, relaxed in a fixed cell", "program": "dft", "known_error": "It wasn't checked against measurement; in our tests larger cells changed it by up to 0.52 eV, and may change it by more where the two atoms aren't neighbours or leave their sites."}, "notes": ["Two nearby atoms of unlike elements, from among Au and Ba, were exchanged in a supercell of 48 atoms that repeats every 10.5 Å, and all atoms were relaxed in the fixed cell.", "The values leave out spin–orbit coupling."], "values": {"energy_to_exchange_two_nearby_atoms_eV": 3.71}, "structure": {"cell": {"a": 8.364, "b": 5.002, "c": 6.403}, "sites": [["Ba", "4c", 0.1857, 0.25, 0.14], ["Au", "4c", 0.0381, 0.25, 0.6378]], "relaxed_in": "r²SCAN", "starting_structure": "a measured one from the Crystallography Open Database"}, "ground_state": {"method": "r²SCAN", "program": "dft", "energy_above_hull_meV_per_atom": 0, "magnetic_order": "none"}, "notes_on_the_results": {"notes": ["The cheapest pair that stays exchanged is Au–Ba (5.88 Å), whose exchange takes 3.71 eV.", "The mean distance to the atoms that were nearest to each site goes from 3.36 to 3.65 Å with Ba on Au's site (7 Ba and 2 Au, which end at 3.13 to 4.00 Å) and from 3.43 to 3.80 Å with Au on Ba's site (7 Au, which end at 2.94 to 5.13 Å). Those atoms are each site's nearest before the swap, and needn't be so afterwards. The distances that shorten by 0.4 Å or more, to under 3.6 Å, are 3 Au–Ba from 4.39 to 3.41 Å, 1 Au–Ba from 4.42 to 3.53 Å and 3 Au–Au from 3.44 to 2.96 Å. In all, 3 Au and 1 Ba move by 0.7 to 1.3 Å.", "A learned potential (PET-OMat) gave DFT its first guesses. It also pushed the atoms around this pair to look for other minima, and the lowest that it reached in that way led DFT to the form that counts. Also relaxed: Au–Ba (6.07 Å), 0.15 eV higher; Au–Ba (6.06 Å) from a pushed guess, 0.17 eV higher; Au–Ba (6.06 Å) from its first guess, 0.21 eV higher; Au–Ba (5.48 Å) from its first guess, 0.41 eV higher; another Au–Ba (5.48 Å) from its first guess, 0.41 eV higher; Au–Ba (5.48 Å) from a pushed guess, 0.47 eV higher; another Au–Ba (5.48 Å) from a pushed guess, 0.47 eV higher. Part of that comparison is only on the relaxation's coarser k-points. Au–Ba (3.42 Å), Au–Ba (3.41 Å), Au–Ba (3.43 Å) and Au–Ba (3.44 Å) don't count, since on relaxing one of the two atoms goes back to its own site. But the exchange of Au–Ba (3.41 Å) then leaves another defect, with an atom of Au 2.3 Å from the nearest Au site. That takes only about 1.7 eV, on the relaxation's k-points and with no further check, so the crystal may disorder more easily than its swap suggests."]}, "run_times": {"this_property": ["The learned potential PET-OMat, relaxations of a supercell with an antisite pair, 2 runs (48 atoms): 40 s (4 defect positions) and 50 s (5 defect positions) on 16 vCPUs (AMD EPYC).", "r²SCAN relaxation in a fixed cell, 13 runs (48 atoms, 16 k-points): from 68 s (4 steps) to 6.6 min (17 steps) on 16 vCPUs, summing to 39 min.", "r²SCAN single point, 2 runs (8 atoms): 5 s (96 k-points) and 22 s (576 k-points) on 4 vCPUs (AMD EPYC 9R45).", "r²SCAN single point, 2 runs (48 atoms, 96 k-points): 3.3 to 4.0 min each on 16 vCPUs (AMD EPYC).", "Together these used 13 vCPU-hours.", "Its runs, timed or not, include those on the perfect crystal."]}}